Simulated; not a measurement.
{"formula": "ZrCoSn", "space_group": "Pnma", "property": "relaxed structure and formation energy", "method": {"name": "r²SCAN", "program": "dft", "known_error": "On magnetic metals in our tests, it missed measured formation enthalpies by 0.08 eV per atom and volumes by 2% on average. Its competing phases and elements may have used any of our builds. Put on one zero, their energies agreed within 0.13 meV per atom in nine of ten, but about one magnetic run in fifty ended in another state."}, "notes": ["A learned potential took the relaxation's first steps, and DFT finished it. No distortion of lower symmetry was looked for, except any that an order of spins or orbitals brings, so the crystal may be unstable against one.", "The values with spin–orbit coupling rest on a further run, with no atom moved and the spins started along c. All the others leave it out.", "The hull is built from a list of measured and predicted phases of these elements, in the same method. Most of those were relaxed by a learned potential and then loosely by DFT, which in a few left the potential's cell as it was.", "In our tests the cohesive energies of 22 transition metals missed by 0.4 eV per atom on average, and a compound carries its elements' errors in proportion.", "The states at the Fermi level are averaged over about 0.1 eV.", "The formation energy is relative to ω-Zr (lower in r²SCAN than its usual form), ferromagnetic fcc Co (lower in r²SCAN than its usual form) and grey Sn.", "r²SCAN puts the magnetic metals Cr, Fe and Co too low in energy beside many of their compounds, so one that has been made can seem unstable, most of all where that element is among its competing phases. In our tests, the formation energies of CoSb, Co₂P, Zr₂Co, HfCo₂, FeGe, FeSi and Cr₃Si lay about 0.1 to 0.2 eV per atom above measured ones, but those of Pt's alloys with Cr or Fe (CrPt₃, FePt, FePt₃ and Fe₃Pt) lay about as far below. r²SCAN puts grey tin, the reference for Sn, about 0.1 eV per atom too far below white tin, the metal (against the real difference in Mehl et al., arXiv:2010.07168). So a metal's formation energy can be about 0.1 eV too high for each Sn atom, as our fit to measured intermetallics also finds, with a wide scatter. That changes its energy above the hull only where elemental Sn is a competing phase."], "caution": "Some of these results are doubtful; see the notes after them.", "values": {"formation_energy_eV_per_atom": -0.377, "energy_above_hull_meV_per_atom": 85, "cohesive_energy_eV_per_atom": 4.94, "band_gap_eV": 0.0, "states_at_fermi_level_per_eV_per_atom": 0.54, "unenhanced_sommerfeld_coefficient_mJ_per_K2_per_mol_of_atoms": 1.27, "density_g_per_cm3": 8.35, "volume_Å3_per_atom": 17.83, "magnetic_order": "antiferromagnetic", "kind_of_order_is_decided_in_this_method": true, "net_moment_μB_per_formula_unit": 0.0, "formation_energy_with_spin_orbit_eV_per_atom": -0.378, "band_gap_with_spin_orbit_eV": 0.0, "states_at_fermi_level_with_spin_orbit_per_eV_per_atom": 0.54, "dimensions_of_bonding": 3, "is_polar": false, "nearest_neighbours_Å": {"Co–Sn": 2.54, "Zr–Co": 2.68}, "neighbours": {"Zr": "5 Co (1 at 2.68, 2 at 2.81 and 2 at 3.12 Å), 6 Sn at 3.03 to 3.22 Å and 4 Zr (2 at 3.47 and 2 at 3.51 Å)", "Co": "4 Sn (2 at 2.54, 1 at 2.56 and 1 at 2.75 Å) and 5 Zr (1 at 2.68, 2 at 2.81 and 2 at 3.12 Å)", "Sn": "4 Co (2 at 2.54, 1 at 2.56 and 1 at 2.75 Å) and 6 Zr at 3.03 to 3.22 Å"}, "shortest_distances_of_other_pairs_Å": {"Sn–Sn": 3.26}, "lowest_mixture_of_other_formulas": [{"formula": "Co2ZrSn", "space_group": "Fm-3m", "share_of_atoms": 0.667, "formation_energy_eV_per_atom": -0.396, "structure_is_from": "the Materials Project"}, {"formula": "Zr5Sn4", "space_group": "P6_3/mcm", "share_of_atoms": 0.25, "formation_energy_eV_per_atom": -0.65, "structure_is_from": "the Materials Project"}, {"formula": "ZrSn2", "space_group": "Fddd", "share_of_atoms": 0.083, "formation_energy_eV_per_atom": -0.434, "structure_is_from": "the Materials Project"}], "energy_above_that_mixture_meV_per_atom": 85}, "measured": ["Measured on ZrCoSn (P-62m): volume 17.48 Å³/atom (diffraction)."], "structure": {"cell": {"a": 6.677, "b": 4.176, "c": 7.675}, "sites": [["Zr", "4c", 0.0107, 0.25, 0.1803], ["Co", "4c", 0.2538, 0.25, 0.9023], ["Sn", "4c", 0.1648, 0.25, 0.5779]], "relaxed_in": "r²SCAN", "before_relaxation": {"source": "a calculated one from the Alexandria database", "space_group": "Pnma", "cell": {"a": 6.694, "b": 4.211, "c": 7.665}, "sites": [["Zr", "4c", 0.0114, 0.25, 0.1779], ["Co", "4c", 0.2524, 0.25, 0.9047], ["Sn", "4c", 0.1617, 0.25, 0.5789]]}}, "notes_on_the_results": {"notes": ["Another structure of this formula, a measured one (COD 1525309) in space group P-62m, lies 64 meV per atom below the crystal. That structure has a formation energy of −0.442 eV per atom and 17.6 Å³ per atom, and is listed with 9 atoms in its primitive cell. On its own mesh of k-points, that structure's gap is zero in r²SCAN.", "Only some starts reach its moments, and DFT often gives such a metal moments that the real one lacks, so this one's may not be real.", "In its magnetic order, a distortion strains the crystal by up to 0.3% and shifts atoms by up to 0.03 Å, which is averaged out in the structure that is given."]}, "run_times": {"relaxation_and_ground_state": ["The learned potential PET-OMat, first guess at the structure, which DFT may not use (12 atoms): 14 s on 4 vCPUs (AMD EPYC).", "r²SCAN single point, 11 runs (12 atoms): from 11 s (192 k-points, light settings) to 45 s (168 k-points, spin-polarised, light settings) on 4 vCPUs (Intel Xeon), summing to 5.2 min.", "r²SCAN single point, 13 runs: from 11 s (24 atoms, 96 k-points, light settings) to 2.1 min (24 atoms, 252 k-points, spin-polarised) on 16 vCPUs, summing to 9.0 min.", "r²SCAN relaxation, 5 runs: from 16 s (12 atoms, 200 k-points, 6 steps) to 69 s (24 atoms, 90 k-points, spin-polarised, 6 steps) on 16 vCPUs (Intel Xeon), summing to 2.7 min.", "r²SCAN single point with band energies (24 atoms, 252 k-points, bands at 184 k-points, spin-polarised): 2.1 min on 16 vCPUs (AMD EPYC).", "r²SCAN single point with density of states (24 atoms, 60 k-points, 480-point k-mesh for the density of states, spin-polarised): 1.9 min on 16 vCPUs (Intel Xeon).", "r²SCAN+SOC single point with density of states (24 atoms, 60 k-points, 480-point k-mesh for the density of states): 5.6 min on 16 vCPUs (Intel Xeon).", "Together these used 6.0 vCPU-hours."]}}